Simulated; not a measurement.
{"formula": "EuSnSbO6", "space_group": "P312", "property": "refractive index and optical absorption", "method": {"name": "r²SCAN by independent particles, moved to HSE06's gap, without excitons, local fields, phonons or spin–orbit coupling", "program": "dft", "known_error": "We have no test on magnets, and in our tests on 54 other crystals with direct gaps over 1.2 eV, it missed the refractive index measured below the gap by 3% on average."}, "notes": ["Spin–orbit coupling, which is left out, splits a partly filled f shell, and may change the gap and this spectrum markedly.", "The onsets share the error of HSE06's gap. We have no test on trivalent europium, whose empty 4f level may set the gap, and in our tests on three chalcogenides of divalent europium, whose gaps start from 4f levels, HSE06 was 1 to 1.5 eV narrower than the measured gap.", "The remaining notes are on the crystal's structure and ground state.", "r²SCAN puts Eu's filled 4f levels too high, which narrows the gap of a compound of divalent Eu or closes it, and its volume can be 5% too small. It also binds trivalent Eu too weakly, by about 0.6 eV for each Eu atom beyond its usual error, in our test against measurement.", "Beside the open 4f shell of trivalent Ce, Eu or Yb, the gap in r²SCAN usually opens at the 4f levels, and was 4 to 8 times too narrow in our tests on five oxides.", "r²SCAN can choose the wrong magnetic order, or give one to a crystal that really has none."], "caution": "Some of these results are doubtful; see the notes after them.", "structure": {"cell": {"a": 5.314, "c": 4.981}, "sites": [["Eu", "1a", 0, 0, 0], ["Sn", "1d", "1/3", "2/3", 0.5], ["Sb", "1f", "2/3", "1/3", 0.5], ["O", "6l", 0.3659, 0.0105, 0.2788]], "relaxed_in": "r²SCAN", "starting_structure": "a calculated one, made by putting other elements into a structure from the Materials Project or the Crystallography Open Database and relaxing it with the learned potential PET-OMat"}, "values": {"refractive_index_at_long_wavelengths": 1.87, "electronic_permittivity": 3.49, "refractive_index_at_589_nm": 1.91, "birefringence_at_long_wavelengths": 0.029, "birefringence_at_589_nm": 0.031, "abbe_number": 21, "onset_of_direct_absorption_at_1_per_μm_eV": 3.37, "onset_above_band_gap_eV": 0.07, "onset_of_direct_absorption_at_10_per_μm_eV": 3.42, "direct_absorption_at_589_nm_per_μm": 0, "efficiency_of_an_ideal_solar_cell_0.5_μm_thick_by_direct_absorption_percent": 1.9}, "ground_state": {"method": "r²SCAN", "program": "dft", "energy_above_hull_meV_per_atom": 28, "magnetic_order": "ferromagnetic", "kind_of_order_is_decided_in_this_method": false}, "notes_on_the_results": {"notes": ["Every transition is moved up by 2.71 eV, which makes the least direct gap 3.34 eV, as in HSE06. The band gap in HSE06 is 3.30 eV, and without phonons nothing is absorbed between the two.", "The transition across r²SCAN's least direct gap, at M, is forbidden or nearly so: its Kane energy 2|p|²/m is under 0.01 eV. No transition at that point up to 3.0 eV higher has a mean Kane energy of 1 eV. But absorption is strong just above that gap, so the transition across the least direct gap doesn't describe the edge.", "The polarisations' onsets lie close together: their spread, from where one reaches 1 per μm to where all do, is 0.01 eV.", "Up to 10 eV, the mean ε₂, smoothed by 0.1 eV, has peaks of 1.7 at 3.5 eV, 0.82 at 4.3 eV and 0.86 at 5.1 eV.", "The shift exceeds the gap that it corrects, so the strength of the absorption near the edge is uncertain. Where that absorption is strong, the index is uncertain too, even at long wavelengths. In a magnet one shift for all transitions is crude, and those within an ion's own shell, which colour many such crystals, are missing. Its magnetic order, with its orbitals, has less symmetry than the given structure, and so adds to any difference between polarisations. Domains, or warmth, would average that part out. If p, d or f levels of Sb form a band edge, spin–orbit coupling mixes them, which can brighten a weak or forbidden transition, though not one that parity forbids. r²SCAN misplaces the f levels of Eu, so the transitions from or to them are unreliable.", "The order of its spins splits polarisations that the given structure makes alike, so the spread of the onsets is unsure, and the birefringence may owe something to that order.", "The remaining notes are on the crystal's structure and ground state.", "Its Eu has a moment of about 6 μB, which marks it as trivalent, or nearly so. The real trivalent ion has no moment in its ground state, since its orbital moment, which is left out here, cancels its spin. r²SCAN also puts its one empty majority-spin 4f level at or just above the Fermi level, which closes any real gap or makes it far too narrow.", "The magnetic order is undecided, since the lowest states are too close to rank with confidence.", "A distortion to a lower symmetry strains the crystal by up to 0.6% and shifts atoms by up to 0.01 Å, which is averaged out in the structure that is given."]}, "run_times": {"this_property": ["HSE06 single point with band energies (9 atoms, 64 k-points, bands at 5 k-points, spin-polarised): 85 s on 16 vCPUs (Intel Xeon).", "r²SCAN single point with independent-particle optics (9 atoms, 300 k-points, 84 bands, k·p interpolation between the k-points, spin-polarised): 75 s on 16 vCPUs (Intel Xeon).", "r²SCAN single point with independent-particle optics (9 atoms, 300 k-points, 1 k-point for the optics, 25 empty bands, spin-polarised): 74 s on 16 vCPUs (Intel Xeon).", "Together these used 62 vCPU-minutes."]}}